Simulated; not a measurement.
{"formula": "Fe2TiV3(PO4)6", "space_group": "P1", "property": "orbital make-up of the electronic states", "method": {"name": "r²SCAN+U (U = 2.5 eV on Fe, 1.4 eV on Ti and 1 eV on V), with Löwdin's projections of the states", "program": "our DFT code", "known_error": "In our tests on eleven compounds of Cr to Ni, VASP's U, which acts on other orbitals than our DFT code's, gave the d states 1 to 9 points more of the valence edge, in one made the lowest empty state another band's, and moved the d states' centre up by up to 0.4 eV and the anion's p down by up to 0.6 in the five where those were compared, while another choice of orbitals often changes a share by 10 to 60% of itself."}, "notes": ["Our DFT code projects the states on free atoms' orbitals, made orthogonal by Löwdin's method, and our own script averages over energy, so counts and shares are approximate.", "A shell's centre is the mean energy of the middle 80% of its filled states, over all its element's atoms, and its marks are the means around their 10% and 90% points. Its count includes its share of the bonds, so a formally empty shell has one too.", "What a shell has below the lowest energy that is counted, as in the 2s bands of N, O and F, is left out, so its count can be short.", "Energies are from the valence-band top, and states are counted down to −12 eV. A shell may have gaps between its marks, so its centre is a mean and needn't be a level. Weight in a distant band can pull a mark far out, and the centre too.", "The U lowers the filled states of the shell that it acts on and raises the empty ones, so these figures depend on its size.", "The shares of the highest filled and the lowest empty state are means over any states that are degenerate with them. Those within 0.3 eV can differ, since a flatter band nearby can outweigh that state.", "The rest of the states lies in shells that aren't named, such as most elements' outer s, or in no orbital, as between the atoms. Most metals' empty p shells aren't projected on, so their neighbours' counts and shares take in part of that weight.", "The remaining notes are on the crystal's structure and ground state.", "In our tests on oxides, the gap in r²SCAN with a U missed measured ones by 0.5 eV on average, and was about as often too wide as too narrow.", "r²SCAN+U can choose the wrong magnetic order, or give one to a crystal that really has none.", "With a U, an order of the d orbitals can distort a crystal far more than it really does."], "caution": "The crystal's structure or ground state is in some doubt; see the notes after the results.", "values": {"filled_shells": {"Fe 3d": {"electrons_per_atom": 6.1, "centre_eV": -4.12, "lower_mark_eV": -6.7, "upper_mark_eV": -1.1}, "Ti 3d": {"electrons_per_atom": 1.9, "centre_eV": -5.89, "lower_mark_eV": -9.2, "upper_mark_eV": -3.1}, "V 3d": {"electrons_per_atom": 3.0, "centre_eV": -3.18, "lower_mark_eV": -8.0, "upper_mark_eV": -0.2}, "P 3p": {"electrons_per_atom": 1.0, "centre_eV": -7.06, "lower_mark_eV": -8.3, "upper_mark_eV": -4.1}, "O 2p": {"electrons_per_atom": 5.0, "centre_eV": -4.84, "lower_mark_eV": -8.4, "upper_mark_eV": -2.4}}, "shares_within_0.3_eV_of_the_valence_band_top_percent": {"V 3d": 73, "O 2p": 23, "P 3p": 1, "the rest": 2}, "shares_within_0.3_eV_of_the_conduction_band_bottom_percent": {"V 3d": 74, "O 2p": 22, "P 3p": 1, "the rest": 3}, "shares_of_the_highest_filled_state_percent": {"V 3d": 68, "O 2p": 28, "P 3p": 1, "Fe 3d": 1, "the rest": 2}, "shares_of_the_lowest_empty_state_percent": {"V 3d": 73, "O 2p": 22, "P 3p": 1, "Ti 3d": 1, "the rest": 3}, "other_spins_edge_below_the_valence_band_top_eV": 0.64, "other_spins_edge_above_the_conduction_band_bottom_eV": 1.01, "top_and_bottom_have_opposite_spins": false}, "structure": {"cell": {"a": 8.423, "b": 8.449, "c": 8.529, "alpha": 60.46, "beta": 60.75, "gamma": 60.87}, "sites": [["Fe", "1a", 0, 0, 0], ["Fe", "1a", 0.4984, 0.5009, 0.4985], ["Ti", "1a", 0.8538, 0.8573, 0.8534], ["V", "1a", 0.1444, 0.144, 0.1429], ["V", "1a", 0.3554, 0.3608, 0.3597], ["V", "1a", 0.6403, 0.6399, 0.6392], ["P", "1a", 0.0406, 0.4558, 0.7513], ["P", "1a", 0.2489, 0.9609, 0.5412], ["P", "1a", 0.4537, 0.7503, 0.041], ["P", "1a", 0.5402, 0.2506, 0.9582], ["P", "1a", 0.7494, 0.0417, 0.4535], ["P", "1a", 0.9575, 0.5421, 0.2484], ["O", "1a", 0.006, 0.3842, 0.1761], ["O", "1a", 0.059, 0.2581, 0.9147], ["O", "1a", 0.0842, 0.9415, 0.7359], ["O", "1a", 0.112, 0.5055, 0.3157], ["O", "1a", 0.1796, 0.0094, 0.3815], ["O", "1a", 0.2373, 0.4485, 0.5937], ["O", "1a", 0.256, 0.9121, 0.0677], ["O", "1a", 0.3116, 0.1169, 0.5096], ["O", "1a", 0.3808, 0.1792, 0.0005], ["O", "1a", 0.4076, 0.7641, 0.5526], ["O", "1a", 0.4462, 0.5876, 0.2354], ["O", "1a", 0.4889, 0.6951, 0.882], ["O", "1a", 0.5011, 0.3086, 0.1166], ["O", "1a", 0.5485, 0.4124, 0.7634], ["O", "1a", 0.5903, 0.2374, 0.4433], ["O", "1a", 0.6148, 0.8195, 0.9963], ["O", "1a", 0.6913, 0.883, 0.4845], ["O", "1a", 0.7388, 0.0897, 0.9339], ["O", "1a", 0.7601, 0.5503, 0.4055], ["O", "1a", 0.8159, 0.9905, 0.6169], ["O", "1a", 0.8842, 0.4915, 0.6875], ["O", "1a", 0.9155, 0.0634, 0.2603], ["O", "1a", 0.9413, 0.7407, 0.0857], ["O", "1a", 0.9901, 0.6162, 0.8214]], "relaxed_in": "r²SCAN+U (U = 2.5 eV on Fe, 1.4 eV on Ti and 1 eV on V)", "starting_structure": "a calculated one from the Materials Project"}, "ground_state": {"method": "r²SCAN+U", "program": "our DFT code", "energy_above_hull_meV_per_atom": 18, "magnetic_order": "ferromagnetic", "kind_of_order_is_decided_in_this_method": false}, "notes_on_the_results": {"notes": ["The remaining notes are on the crystal's structure and ground state.", "The crystal's relaxation began in space group R3 with 36 atoms in the primitive cell, and didn't keep that symmetry.", "The magnetic order is undecided, since the lowest states are too close to rank with confidence.", "The electrons with a U may settle in several states, and this is the lowest that a search found in this cell."]}, "run_times": {"this_property": ["Our DFT code, r²SCAN+U single point with density of states (36 atoms, 100 k-points, 8×8×8 k-mesh for the density of states, spin-polarised): 14 min on 16 vCPUs (AMD EPYC)."]}}